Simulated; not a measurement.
{"formula": "Ta7Cr", "space_group": "R-3m", "property": "relaxed structure and formation energy", "method": {"name": "r²SCAN", "program": "dft", "known_error": "On magnetic metals in our tests, it missed measured formation enthalpies by 0.08 eV per atom and volumes by 2% on average. Its competing phases and elements may have used any of our builds. Put on one zero, their energies agreed within 0.13 meV per atom in nine of ten, but about one magnetic run in fifty ended in another state."}, "notes": ["A learned potential took the relaxation's first steps, and DFT finished it. No distortion of lower symmetry was looked for, except any that an order of spins or orbitals brings, so the crystal may be unstable against one.", "The values with spin–orbit coupling rest on a further run, with no atom moved and the spins started along c. All the others leave it out.", "The hull is built from a list of measured and predicted phases of these elements, in the same method. Most of those were relaxed by a learned potential and then loosely by DFT, which in a few left the potential's cell as it was.", "In our tests the cohesive energies of 22 transition metals missed by 0.4 eV per atom on average, and a compound carries its elements' errors in proportion.", "The states at the Fermi level are averaged over about 0.1 eV.", "A label such as Ta1 counts that element's sites, in the structure's order.", "The formation energy is relative to bcc Ta and antiferromagnetic bcc Cr.", "Our list of phases has no other structure of this formula, so none was compared.", "r²SCAN puts the magnetic metals Cr, Fe and Co too low in energy beside many of their compounds, so one that has been made can seem unstable, most of all where that element is among its competing phases. In our tests, the formation energies of CoSb, Co₂P, Zr₂Co, HfCo₂, FeGe, FeSi and Cr₃Si lay about 0.1 to 0.2 eV per atom above measured ones, but those of Pt's alloys with Cr or Fe (CrPt₃, FePt, FePt₃ and Fe₃Pt) lay about as far below.", "r²SCAN can give a metal moments that are too large, or that the real one lacks, and can choose the wrong order."], "structure": {"cell": {"a": 9.269, "c": 11.304}, "sites": [["Ta", "6c", 0, 0, 0.1275], ["Ta", "18h", 0.1651, 0.8349, 0.4574], ["Ta", "18h", 0.1662, 0.8338, 0.7075], ["Cr", "6c", 0, 0, 0.3772]], "relaxed_in": "r²SCAN", "before_relaxation": {"source": "a calculated one from the Alexandria database", "space_group": "R-3m", "cell": {"a": 9.216, "c": 11.418}, "sites": [["Ta", "6c", 0, 0, 0.1281], ["Ta", "18h", 0.1624, 0.8376, 0.4568], ["Ta", "18h", 0.1627, 0.8373, 0.7073], ["Cr", "6c", 0, 0, 0.3755]]}}, "values": {"formation_energy_eV_per_atom": 0.057, "energy_above_hull_meV_per_atom": 66, "cohesive_energy_eV_per_atom": 7.34, "band_gap_eV": 0.0, "states_at_fermi_level_per_eV_per_atom": 1.02, "unenhanced_sommerfeld_coefficient_mJ_per_K2_per_mol_of_atoms": 2.41, "density_g_per_cm3": 15.62, "volume_Å3_per_atom": 17.52, "magnetic_order": "antiferromagnetic", "kind_of_order_is_decided_in_this_method": true, "net_moment_μB_per_formula_unit": 0.0, "formation_energy_with_spin_orbit_eV_per_atom": 0.055, "band_gap_with_spin_orbit_eV": 0.0, "states_at_fermi_level_with_spin_orbit_per_eV_per_atom": 1.04, "dimensions_of_bonding": 3, "is_polar": false, "nearest_neighbours_Å": {"Cr–Cr": 2.78, "Ta–Cr": 2.8, "Ta–Ta": 2.8}, "neighbours": {"Ta1": "1 Cr at 2.82 Å and 13 Ta (7 at 2.85 to 2.88 and 6 at 3.25 to 3.29 Å)", "Ta2": "3 Cr (1 at 2.80, 1 at 3.24 and 1 at 3.30 Å) and 11 Ta (7 at 2.80 to 2.85 and 4 at 3.25 to 3.30 Å)", "Ta3": "13 Ta (7 at 2.83 to 2.86 and 6 at 3.25 to 3.30 Å) and 1 Cr at 2.83 Å", "Cr": "1 Cr at 2.78 Å and 13 Ta (7 at 2.80 to 2.83 and 6 at 3.24 to 3.30 Å)"}, "lowest_mixture_of_other_formulas": [{"formula": "Ta", "space_group": "P-42_1m", "share_of_atoms": 0.875, "formation_energy_eV_per_atom": -0.01, "lies_below_the_elements_reference": true, "structure_is_from": "the Materials Project"}, {"formula": "Cr", "share_of_atoms": 0.125}], "energy_above_that_mixture_meV_per_atom": 66}, "run_times": {"relaxation_and_ground_state": ["The learned potential PET-OMat, first guess at the structure, which DFT may not use (16 atoms): 12 s on 4 vCPUs (Intel Xeon).", "r²SCAN single point, 3 runs (16 atoms): from 18 s (32 k-points, spin-polarised) to 2.7 min (500 k-points, spin-polarised) on 4 vCPUs (Intel Xeon), summing to 3.3 min.", "r²SCAN single point, 10 runs (spin-polarised): from 14 s (16 atoms, 196 k-points, light settings) to 99 s (32 atoms, 108 k-points, light settings) on 16 vCPUs (Intel Xeon), summing to 8.6 min.", "r²SCAN relaxation, 2 runs (16 atoms, 128 k-points): 83 s (7 steps) and 2.2 min (spin-polarised, 8 steps) on 4 vCPUs (Intel Xeon).", "r²SCAN relaxation (32 atoms, 4×4×4 k-mesh, spin-polarised, 6 steps): 30 s on 16 vCPUs (Intel Xeon).", "r²SCAN single point with band energies (32 atoms, 196 k-points, bands at 60 k-points, spin-polarised): 2.0 min on 16 vCPUs (Intel Xeon).", "r²SCAN single point with density of states (32 atoms, 50 k-points, 400-point k-mesh for the density of states, spin-polarised): 43 s on 16 vCPUs (Intel Xeon).", "r²SCAN+SOC single point with density of states (32 atoms, 50 k-points, 400-point k-mesh for the density of states): 5.1 min on 16 vCPUs (Intel Xeon).", "Together these used 5.0 vCPU-hours."]}}